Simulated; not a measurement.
{"formula": "LiH", "space_group": "Fm-3m", "property": "point defect", "of": {"defect": "interstitial Cu"}, "method": {"name": "r²SCAN supercell at one k-point, searched from several starting structures in PBEsol, corrected for its size, and set against HSE06's band edges", "program": "VASP 6.6.1, with our DFT code for the band edges and the permittivity, and pydefect 0.10.1 for the correction", "known_error": "Twenty-nine levels of Ti to Cu, nearly all in tetrahedral semiconductors, were 0.2 eV from measured ones on average, but both in gaps of over 3.5 eV were 0.8 too high; formation energies were 0.5 eV off for Schottky and Frenkel pairs, nearly all in halides, and a like calculation of neutral oxygen vacancies was 0.8 eV off."}, "notes": ["Charges from +3 to −1 were calculated, in a supercell of 96 atoms whose images lie 9.8 Å apart. There, at one mean-value k-point, away from Γ, VASP relaxed eight defect structures with PBEsol, and then, with r²SCAN, the best at each charge that the defect held. A relaxation stops, often at its first step in the second functional, once it is predicted to gain under 4 meV more in the first or 8 meV in the second, and that gain is counted. One that runs out of steps may have up to 50 meV left. The size correction (after Kumagai and Oba) uses a static permittivity of 13.4.", "Aligned by the mean electrostatic potential, HSE06's valence-band top lies 0.40 eV below r²SCAN's, and its conduction-band bottom 0.07 eV below r²SCAN's, whose gap is 3.64 eV with the supercell's settings. Unless it is said below, a deep level stays put while those edges move, so its depth changes by that edge's shift.", "The remaining notes are on the crystal's structure and ground state.", "The gap in r²SCAN is typically 20 to 30% too narrow, by our tests."], "caution": "Some of these results are doubtful; see the notes after them.", "structure": {"cell": {"a": 4.005}, "sites": [["Li", "4a", 0, 0, 0], ["H", "4b", 0.5, 0.5, 0.5]], "relaxed_in": "r²SCAN", "starting_structure": "a measured one, of the deuterated compound, from the Crystallography Open Database"}, "values": {"host_band_gap_eV": 3.97, "stable_charges": [1, 0], "transition_levels": [{"charges": "+1/0", "above_valence_band_eV": 3.95, "below_conduction_band_eV": 0.02, "kind": "shallow donor"}], "formation_energy_with_fermi_level_at_valence_band_top_eV": {"+3": -0.51, "+1": -0.8, "0": 3.14}, "formation_energy_with_fermi_level_in_mid_gap_eV": 1.18, "growth_for_these_energies": {"favours_the_defect": "most", "chemical_potentials_from_elements_at_0_K_eV": {"Cu": 0.0}, "in_equilibrium_with": ["elemental Cu"]}}, "ground_state": {"method": "r²SCAN", "program": "our DFT code", "energy_above_hull_meV_per_atom": 0, "magnetic_order": "none"}, "notes_on_the_results": {"notes": ["The level (+1/0) is shallow: no deeper state of its electron was found by a search that began in PBEsol, and a hydrogen-like model with a calculated band mass of 0.32 free-electron masses binds it by roughly 0.024 eV.", "At a charge of +1, it has 4 H at 1.62 Å.", "At a charge of +3 it or the atoms near it can rearrange, but the best such structure that was found misses being stable by 0.29 eV where it comes nearest: it has 4 H at 1.49 to 1.53 Å, and 4 Li atoms have moved 0.6 to 0.7 Å away from it.", "Where Cu has a partly filled d or f shell, its levels are less sure, since r²SCAN misplaces such a shell. Not every starting structure settled in the search for a distortion that traps an electron at a charge of +3, so a lower state at a charge of +2 may have been missed.", "With the Fermi level less than 0.80 eV above the valence-band top its energy is below zero, so it would form until it had pushed the Fermi level back.", "The size correction reaches 2.0 eV, so the energy at a charge of +3 is less sure. Only its likeliest places were calculated, so a lower one may have been missed. Only the nearest neighbours are listed, so longer bonds may be left out. HSE06 often makes so wide a gap too narrow, by a few tenths of an eV or, in the widest, by over 2 eV, so levels may lie further from one edge or both than is given, and one just inside the true gap may be missed. The edges' error also passes into the formation energies of charged states, and of those with a shallow or localised carrier.", "The remaining notes are on the crystal's structure and ground state.", "Its volume ends 5% smaller than in the measured structure from which it began, which is beyond the usual error."]}, "run_times": {"this_property": ["Our DFT code, r²SCAN single point (2 atoms, 8×8×8 k-mesh): 3 s on 4 vCPUs (Intel Xeon).", "Our DFT code, HSE06 single point with band energies (2 atoms, 7×7×7 k-mesh, bands at 1 k-point): 3 s on 16 vCPUs (Intel Xeon).", "Our DFT code, r²SCAN single point with band energies (2 atoms, 10×10×10 k-mesh, bands at 4 k-points): 3 s on 4 vCPUs (Intel Xeon).", "Our DFT code, r²SCAN DFPT Γ-point phonons, permittivity and Born charges with their ground state (2 atoms, 8×8×8 k-mesh, 12×12×12 k-mesh for the density and further k-points of its own for the field's response): 8 s on 4 vCPUs (Intel Xeon).", "pydefect, finite-size charge corrections, 9 runs: 2 s each on 4 vCPUs (Intel Xeon), summing to 18 s.", "Its runs, timed or not, include those on the perfect crystal, and any on an element, but not those behind its hull of competing phases."]}}